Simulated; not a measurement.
{"material": "AuCu₃ on AlGaN₂(000-1)", "family": "contacts to nitride semiconductors", "design": {"semiconductor": "AlGaN2", "face": "(000-1)", "contact": "AuCu3"}, "name": "AuCu₃ on AlGaN₂(000-1)", "semiconductor": "AlGaN2", "semiconductor_face": "(000-1)", "contact": "AuCu3", "contact_structure": "relaxed from COD 9013496", "contact_space_group": "Pm-3m", "spin": "none, so any magnetic order is left out", "terminating_element": null, "segregated_element": null, "method": "Periodic cells of alternating semiconductor and contact, each with two interfaces and its own orientation of the contact, which takes the strain. The learned potential PET-MAD chose each cell's endings and arrangement. Our DFT code then relaxed all but the semiconductor's middle in r²SCAN (PAW, 480 eV). A barrier joins r²SCAN's Fermi level to the bulk's HSE06 band edges through the electrostatic potential in that middle, with spin–orbit coupling in the valence edge. It is the named face's, and the interface energy is the mean of that face's and the opposite one's. The interface energy is against the bulk semiconductor and the strained contact, whose strain energy is the learned potential's, at the chemical potentials given, which are in the middle of any range that is left free, and against the pure element for any added atoms. That with no reservoir has each cell at the potentials that favour it least, of those that the two crystals allow with the difference between the two mixed elements held as given. A relaxation has settled once its forces are under 0.12 eV/Å and the next step promises under 0.03 eV, or once they are under 0.35 eV/Å and two steps have gained under 0.03 eV.", "check_against_measurements": {"summary": "This method failed its comparison with measurements on such contacts. Against published electron barriers of 13 contacts on GaN and AlN, it was 1.16 eV off (root mean square), though studies of n-type and p-type layers differ by more than that among themselves. Within one study, the difference between two contacts was 1.00 eV off, which is worse than the 0.42 eV of predicting none. AlGaN₂, BN, most compounds and interface energies are unchecked. That comparison came before the search was made to favour stoichiometric faces, and a rerun of most of its cases was still worse than predicting none. The calculated gaps of GaN and AlN are 3.15 and 5.61 eV, against a measured 3.43 (Liu et al., MRS Proceedings) and 6.02 (Physical Review B 82, 075208, 2010). So these values are this method's, and aren't known to be a real contact's.", "properties": {}}, "notes": ["with one cell, the barrier is that of the arrangement found, and another search could give a different one", "across this face the ordered alloy is a stack of pure planes, and each face is tried with only three of its four endings, so which parent compound's layer the contact meets, and a surplus of up to a plane, needn't be a preference", "on this polar face the barrier is rough, as the potential's slope in the semiconductor's middle is followed in a straight line to the face", "every interface is clean and at 0 K; the search lets the outer 3 to 4 Å of each crystal mix, which for a reactive metal can take up most or all of the contact, as that may be only 11 Å thick", "the search is short and can miss the lowest arrangement, and the barriers have no image lowering or band bending", "the k-mesh is shifted to leave out the zone's centre, so states at a band's very edge aren't sampled; a negative barrier means that the Fermi level lies in the band, and its size is rough", "VASP supplied the band edges' small steps from the k-mesh to the true extrema, and the spin–orbit shift", "the two mixed elements' chemical potentials differ as the energies of formation of AlN and GaN do, or as nearly as the contact allows", "in choosing the cells, any more or less N than a stoichiometric face has was priced at whichever end of the semiconductor's range of chemical potentials favours it least", "AlGaN₂ is an ordered crystal, which stands for the alloy with equal parts", "the search could add or remove outer atoms, so the element that meets the contact needn't be the one that usually ends this face"], "electron_barrier_eV": 2.76, "hole_barrier_eV": 1.42, "hse06_band_gap_eV": 4.18, "interface_energy_J_per_m2": 1.82, "interface_energy_with_no_reservoir_J_per_m2": 1.84, "values_are": "means over the cells", "cells_without_a_result": 0, "barrier_standard_error_eV": 0.27, "barrier_standard_error_is": "from the 0.27 eV by which such a contact's cells usually scatter", "chemical_potentials_against_the_elements_eV": {"Al": -2.6, "Ga": -0.65, "N": -0.65, "Au": -0.08, "Cu": -0.03}, "cells": [{"contact_face": "(100)", "contact_strains_percent": [3.2, -0.7], "area_angstrom2": 42.8, "formula": "Al25Au13Cu35Ga20N45", "electron_barrier_eV": 2.76, "hole_barrier_eV": 1.42, "interface_energy_J_per_m2": 1.82, "rough_electron_barrier_at_the_opposite_face_eV": 1.47, "k_mesh": [6, 4, 1], "largest_force_eV_per_angstrom": 0.076, "relaxation_settled": true, "thickest_mixed_layer_angstrom": 0.0, "contact_atoms": 48, "contact_atoms_over_3.6_angstrom_from_the_semiconductors": 36, "structure_from_the_learned_potential": {"lattice_angstrom": [[4.718, 2.724, 0.0], [-6.291, 5.448, 0.0], [0.476, -2.324, 38.119]], "species": ["Cu", "Cu", "Cu", "Cu", "Cu", "Cu", "Cu", "Cu", "Au", "Au", "Au", "Au", "Al", "Al", "Al", "Al", "Al", "N", "N", "N", "N", "N", "Ga", "Ga", "Ga", "Ga", "Ga", "N", "N", "N", "N", "N", "Al", "Al", "Al", "Al", "Al", "N", "N", "N", "N", "N", "Ga", "Ga", "Ga", "Ga", "Ga", "N", "N", "N", "N", "N", "Al", "Al", "Al", "Al", "Al", "N", "N", "N", "N", "N", "Ga", "Ga", "Ga", "Ga", "Ga", "N", "N", "N", "N", "N", "Al", "Al", "Al", "Al", "Al", "N", "N", "N", "N", "N", "Ga", "Ga", "Ga", "Ga", "Ga", "N", "N", "N", "N", "N", "Al", "Al", "Al", "Al", "Al", "N", "N", "N", "N", "N", "Cu", "Cu", "Cu", "Cu", "Cu", "Cu", "Au", "Au", "Au", "Cu", "Cu", "Cu", "Cu", "Cu", "Cu", "Cu", "Cu", "Cu", "Cu", "Au", "Cu", "Au", "Cu", "Au", "Cu", "Cu", "Cu", "Cu", "Cu", "Cu", "Cu", "Au", "Cu", "Au", "Cu", "Au"], "cartesian_positions_angstrom": [[-0.415, 5.646, -14.748], [0.886, 3.401, -14.736], [-2.784, 4.28, -14.747], [-1.498, 2.033, -14.742], [-1.72, 7.879, -14.74], [-4.074, 6.523, -14.733], [1.436, 5.159, -12.962], [-2.277, 6.112, -12.973], [2.717, 2.9, -12.836], [-4.557, 4.629, -12.774], [0.35, 1.55, -12.79], [-1.002, 3.926, -12.809], [-0.015, 5.452, -10.557], [0.008, 0.01, -10.529], [-3.181, 5.417, -10.506], [1.576, 2.714, -10.457], [-1.554, 2.729, -10.485], [-1.598, 6.351, -9.964], [0.016, 3.643, -9.903], [-3.148, 3.607, -9.92], [3.155, 3.639, -9.906], [-4.717, 6.351, -9.883], [-1.578, 6.353, -7.942], [-3.147, 3.623, -7.923], [0.005, 3.639, -7.912], [3.152, 3.633, -7.912], [-4.717, 6.351, -7.903], [-3.14, 5.441, -7.288], [-1.573, 8.162, -7.285], [-1.569, 2.725, -7.283], [-0.006, 5.454, -7.287], [1.576, 2.725, -7.279], [-3.141, 5.446, -5.376], [-1.572, 2.724, -5.373], [-0.001, 5.45, -5.376], [0.0, -0.004, -5.374], [1.574, 2.724, -5.371], [-4.717, 6.352, -4.82], [-3.146, 3.63, -4.818], [-1.572, 6.354, -4.815], [3.146, 3.631, -4.817], [0.0, 3.632, -4.818], [-4.718, 6.356, -2.846], [-3.145, 3.632, -2.846], [-1.573, 6.356, -2.846], [3.145, 3.632, -2.846], [0.0, 3.632, -2.846], [-3.145, 5.448, -2.178], [-1.573, 2.724, -2.178], [0.0, 5.448, -2.178], [0.0, 0.0, -2.178], [1.573, 2.724, -2.178], [-3.145, 5.448, -0.286], [-1.573, 2.724, -0.286], [0.0, 5.448, -0.286], [0.0, 0.0, -0.286], [1.573, 2.724, -0.286], [-4.718, 6.356, 0.286], [-3.145, 3.632, 0.286], [-1.573, 6.356, 0.286], [3.145, 3.632, 0.286], [0.0, 3.632, 0.286], [-4.718, 6.356, 2.252], [-3.145, 3.632, 2.252], [-1.573, 6.356, 2.252], [3.145, 3.632, 2.252], [0.0, 3.632, 2.252], [-3.145, 5.448, 2.919], [-1.573, 2.724, 2.919], [0.0, 5.448, 2.919], [0.0, 0.0, 2.919], [1.573, 2.724, 2.919], [-3.144, 5.448, 4.818], [-1.571, 2.725, 4.816], [0.001, 5.448, 4.818], [0.002, 0.0, 4.815], [1.573, 2.724, 4.817], [-4.718, 6.356, 5.388], [-3.144, 3.631, 5.385], [-1.572, 6.357, 5.384], [3.146, 3.632, 5.381], [-0.0, 3.631, 5.388], [3.144, 3.632, 7.342], [-1.573, 6.358, 7.351], [-3.144, 3.632, 7.353], [0.001, 3.632, 7.359], [1.574, 0.91, 7.358], [-0.002, 5.452, 8.005], [-3.142, 5.447, 8.004], [1.58, 2.729, 8.006], [-1.575, 2.715, 8.012], [4.709, 2.727, 8.011], [0.012, 5.451, 9.907], [-3.137, 5.456, 9.907], [-1.556, 2.734, 9.909], [-6.27, 5.457, 9.908], [1.575, 2.724, 9.909], [0.009, 3.636, 10.412], [-4.709, 6.361, 10.411], [-3.138, 3.63, 10.451], [-1.572, 6.363, 10.464], [3.138, 3.624, 10.54], [-3.424, 4.137, 12.314], [-0.038, 3.389, 12.317], [2.36, 4.559, 12.259], [-1.237, 5.801, 12.314], [1.373, 0.963, 12.319], [3.602, 2.419, 12.246], [-0.468, 1.505, 14.127], [0.578, 5.139, 14.152], [-3.089, 6.04, 14.149], [-0.725, 7.42, 14.192], [1.869, 2.853, 14.165], [-1.766, 3.773, 14.196], [3.717, 2.417, 15.993], [-1.249, 5.596, 16.003], [-3.609, 4.231, 16.003], [2.416, 4.673, 15.995], [0.054, 3.312, 16.0], [1.36, 1.053, 15.998], [-0.73, 7.406, 17.84], [-3.089, 6.047, 17.842], [-1.778, 3.774, 17.839], [0.582, 5.136, 17.843], [1.889, 2.864, 17.842], [-0.469, 1.501, 17.847], [3.724, 2.407, 19.69], [-1.256, 5.591, 19.687], [-3.615, 4.232, 19.685], [2.417, 4.681, 19.685], [0.055, 3.321, 19.685], [1.37, 1.047, 19.689], [-0.73, 7.404, 21.555], [-3.089, 6.039, 21.544], [-1.779, 3.772, 21.536], [0.583, 5.138, 21.528], [1.892, 2.865, 21.537], [-0.465, 1.503, 21.53]]}, "structure_relaxed_in_r2scan": {"lattice_angstrom": [[4.718, 2.724, 0.0], [-6.291, 5.448, 0.0], [0.519, -2.347, 38.141]], "species": ["Cu", "Cu", "Cu", "Cu", "Cu", "Cu", "Cu", "Cu", "Au", "Au", "Au", "Au", "Al", "Al", "Al", "Al", "Al", "N", "N", "N", "N", "N", "Ga", "Ga", "Ga", "Ga", "Ga", "N", "N", "N", "N", "N", "Al", "Al", "Al", "Al", "Al", "N", "N", "N", "N", "N", "Ga", "Ga", "Ga", "Ga", "Ga", "N", "N", "N", "N", "N", "Al", "Al", "Al", "Al", "Al", "N", "N", "N", "N", "N", "Ga", "Ga", "Ga", "Ga", "Ga", "N", "N", "N", "N", "N", "Al", "Al", "Al", "Al", "Al", "N", "N", "N", "N", "N", "Ga", "Ga", "Ga", "Ga", "Ga", "N", "N", "N", "N", "N", "Al", "Al", "Al", "Al", "Al", "N", "N", "N", "N", "N", "Cu", "Cu", "Cu", "Cu", "Cu", "Cu", "Au", "Au", "Au", "Cu", "Cu", "Cu", "Cu", "Cu", "Cu", "Cu", "Cu", "Cu", "Cu", "Au", "Cu", "Au", "Cu", "Au", "Cu", "Cu", "Cu", "Cu", "Cu", "Cu", "Cu", "Au", "Cu", "Au", "Cu", "Au"], "cartesian_positions_angstrom": [[-0.459, 5.673, -14.757], [0.829, 3.418, -14.762], [-2.83, 4.312, -14.774], [-1.535, 2.054, -14.764], [-1.766, 7.904, -14.753], [-4.128, 6.544, -14.759], [1.379, 5.186, -12.973], [-2.311, 6.146, -12.976], [2.643, 2.919, -12.873], [-4.588, 4.664, -12.758], [0.278, 1.56, -12.756], [-1.066, 3.94, -12.819], [-0.003, 5.445, -10.556], [0.028, 0.007, -10.519], [-3.174, 5.406, -10.515], [1.604, 2.711, -10.464], [-1.53, 2.731, -10.492], [-1.587, 6.344, -9.957], [0.04, 3.638, -9.894], [-3.132, 3.6, -9.915], [3.177, 3.64, -9.894], [-4.699, 6.35, -9.871], [-1.571, 6.349, -7.956], [-3.138, 3.618, -7.938], [0.016, 3.635, -7.924], [3.162, 3.631, -7.922], [-4.708, 6.35, -7.913], [-3.132, 5.436, -7.284], [-1.564, 8.158, -7.28], [-1.56, 2.724, -7.278], [0.001, 5.451, -7.285], [1.586, 2.723, -7.272], [-3.137, 5.443, -5.38], [-1.567, 2.723, -5.377], [0.003, 5.448, -5.381], [0.005, -0.007, -5.378], [1.579, 2.723, -5.373], [-4.712, 6.352, -4.818], [-3.142, 3.629, -4.816], [-1.569, 6.352, -4.813], [3.152, 3.631, -4.814], [0.005, 3.632, -4.815], [-4.718, 6.356, -2.846], [-3.145, 3.632, -2.846], [-1.573, 6.356, -2.846], [3.145, 3.632, -2.846], [0.0, 3.632, -2.846], [-3.145, 5.448, -2.178], [-1.573, 2.724, -2.178], [0.0, 5.448, -2.178], [0.0, 0.0, -2.178], [1.573, 2.724, -2.178], [-3.145, 5.448, -0.286], [-1.573, 2.724, -0.286], [0.0, 5.448, -0.286], [0.0, 0.0, -0.286], [1.573, 2.724, -0.286], [-4.718, 6.356, 0.286], [-3.145, 3.632, 0.286], [-1.573, 6.356, 0.286], [3.145, 3.632, 0.286], [0.0, 3.632, 0.286], [-4.718, 6.356, 2.252], [-3.145, 3.632, 2.252], [-1.573, 6.356, 2.252], [3.145, 3.632, 2.252], [0.0, 3.632, 2.252], [-3.145, 5.448, 2.919], [-1.573, 2.724, 2.919], [0.0, 5.448, 2.919], [0.0, 0.0, 2.919], [1.573, 2.724, 2.919], [-3.144, 5.448, 4.817], [-1.571, 2.725, 4.815], [0.002, 5.448, 4.817], [0.003, 0.0, 4.814], [1.573, 2.724, 4.816], [-4.717, 6.356, 5.386], [-3.142, 3.632, 5.383], [-1.571, 6.358, 5.382], [3.148, 3.632, 5.379], [0.001, 3.632, 5.386], [3.148, 3.631, 7.34], [-1.569, 6.358, 7.348], [-3.14, 3.631, 7.35], [0.004, 3.631, 7.354], [1.576, 0.91, 7.354], [0.003, 5.451, 8.001], [-3.139, 5.448, 8.0], [1.583, 2.728, 8.003], [-1.57, 2.716, 8.009], [4.715, 2.727, 8.009], [0.016, 5.448, 9.902], [-3.134, 5.456, 9.902], [-1.555, 2.731, 9.906], [-6.271, 5.456, 9.905], [1.578, 2.724, 9.907], [0.012, 3.632, 10.419], [-4.708, 6.361, 10.418], [-3.135, 3.633, 10.449], [-1.566, 6.361, 10.459], [3.139, 3.622, 10.539], [-3.432, 4.13, 12.312], [-0.031, 3.385, 12.323], [2.374, 4.564, 12.278], [-1.26, 5.801, 12.31], [1.374, 0.968, 12.324], [3.602, 2.437, 12.271], [-0.462, 1.512, 14.134], [0.571, 5.142, 14.156], [-3.093, 6.04, 14.153], [-0.728, 7.422, 14.161], [1.866, 2.854, 14.149], [-1.767, 3.778, 14.165], [3.72, 2.419, 15.994], [-1.256, 5.597, 16.005], [-3.612, 4.229, 16.001], [2.415, 4.679, 15.995], [0.05, 3.32, 16.001], [1.36, 1.05, 16.0], [-0.732, 7.41, 17.836], [-3.09, 6.046, 17.846], [-1.782, 3.774, 17.835], [0.58, 5.139, 17.842], [1.888, 2.865, 17.832], [-0.472, 1.504, 17.847], [3.718, 2.41, 19.695], [-1.259, 5.588, 19.689], [-3.616, 4.23, 19.691], [2.412, 4.681, 19.692], [0.057, 3.323, 19.685], [1.369, 1.054, 19.692], [-0.735, 7.405, 21.557], [-3.09, 6.041, 21.548], [-1.783, 3.771, 21.545], [0.573, 5.138, 21.531], [1.89, 2.869, 21.546], [-0.467, 1.506, 21.531]]}}], "run_times": ["structure search with the learned potential PET-MAD, 2 runs (81 to 138 atoms): 545 to 839 s each on 16 vCPUs (AMD EPYC).", "r²SCAN relaxation in our DFT code (138 atoms): 576 s on 16 vCPUs (Intel Xeon).", "r²SCAN single point in our DFT code (138 atoms): 2,402 s on 16 vCPUs (Intel Xeon)."]}